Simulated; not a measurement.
{"formula": "Sr3Ru2O7", "space_group": "I4/mmm", "property": "surface energy and work function", "of": {"face": "(1 0 3)", "termination": "half a plane of O, with Sr at 0.17 Å beneath it as cut"}, "method": {"name": "r²SCAN on a slab", "program": "dft", "known_error": "In our r²SCAN tests on four faces of Fe and Ni, work functions were 0.25 to 1.0 eV too low, and Fe's mean surface energy matched measurement; other magnets' are untested."}, "notes": ["The slab was started in the crystal's magnetic order, and no other was tried at the face.", "The surface stress is rough: in our test on one face of a metal, it went from 0.8 to 1.9 N/m with the mesh and the thickness.", "The moments are sizes, for each element's outermost atoms, however deep those lie. Each is within a sphere whose radius is about 0.4 of its atom's shortest bond, so a change in that bond at the face changes the value by that alone.", "The cut leaves half of one plane on each side, and a face that ends in a whole plane can have very different values.", "The cut breaks 30.3 Sr–O (2.65 to 2.80 Å) and 6.5 Ru–O (1.97 to 1.98 Å) bonds per nm², for the two new faces together.", "The slab is bare and stoichiometric. A learned potential (PET-OMat) chose its cut and starting positions, from which r²SCAN relaxed it, with its middle held. A reconstruction may have been missed, and no other thickness was tried.", "The remaining notes are on the crystal's structure and ground state.", "A real form can lie above another if it is made at high pressure or temperature. DFT can also misrank two forms, as r²SCAN puts rutile above anatase, and hcp Co above bcc.", "Without a U, r²SCAN can turn an insulating oxide or halide with moments into a metal.", "r²SCAN can give a metal moments that are too large, or that the real one lacks, and can choose the wrong order."], "caution": "Some of these results are doubtful; see the notes after them.", "values": {"surface_energy_J_per_m2": 1.37, "work_function_eV": 3.1, "tensile_surface_stress_averaged_over_directions_N_per_m": 0.5, "outer_atoms_move_out_from_slab_middle_A": {"O": -0.21}, "moment_within_spheres_of_topmost_atoms_μB": {"Ru": {"least": 0.98, "greatest": 1.4}}, "their_moment_within_spheres_in_the_crystal_μB": {"Ru": 1.14}}, "structure": {"cell": {"a": 3.942, "c": 20.277}, "sites": [["Sr", "2a", 0, 0, 0], ["Sr", "4e", 0, 0, 0.1837], ["Ru", "4e", 0, 0, 0.4024], ["O", "2b", 0, 0, 0.5], ["O", "4e", 0, 0, 0.3043], ["O", "8g", 0, 0.5, 0.0964]], "relaxed_in": "r²SCAN", "starting_structure": "a calculated one from the Materials Project", "slab": {"atoms": 96, "thickness_A": 13.6, "surface_cell": {"a": 3.94, "b": 23.47, "gamma": 90.0}}}, "ground_state": {"method": "r²SCAN", "program": "dft", "energy_above_hull_meV_per_atom": 6, "magnetic_order": "ferromagnetic", "kind_of_order_is_decided_in_this_method": false}, "notes_on_the_results": {"notes": ["Relaxing moves O atoms by up to 2.2 Å, so the values are of a face that has rearranged, and may no longer end as it was cut.", "Another cut of this face gives 1.43 J/m², as the mean of its two sides.", "The remaining notes are on the crystal's structure and ground state.", "The crystal lies 6 meV per atom above another structure of this formula, one from the Materials Project in space group Ccce.", "The magnetic order is undecided, since the lowest states are too close to rank with confidence.", "The ground state leaves out spin–orbit coupling, which is strong on Ru, and can change or remove the moments, and with them the order and any gap."]}, "run_times": {"this_property": ["The learned potential PET-OMat, first guess at the structure, which DFT may not use (12 atoms): 6 s on 4 vCPUs (AMD EPYC).", "The learned potential PET-OMat, screening and relaxations of candidate slabs, 4 runs: from 92 s (at most 96 atoms, 1 face) to 5.1 min (at most 96 atoms, 13 faces) on 16 vCPUs, summing to 11 min.", "r²SCAN relaxation in a fixed cell, 4 runs (spin-polarised, cell with vacuum): from 77 s (24 atoms, 100 k-points, 5 steps) to 1.8 h (96 atoms, 20 k-points, 8 steps) on 16 vCPUs (AMD EPYC), summing to 3.2 h.", "r²SCAN relaxation in a fixed cell (36 atoms, 40 k-points, spin-polarised, cell with vacuum, 8 steps): 37 min on 32 vCPUs (AMD EPYC).", "r²SCAN single point, 8 runs (spin-polarised): from 48 s (12 atoms, 1,372 k-points) to 14 min (48 atoms, 70 k-points, cell with vacuum) on 16 vCPUs (AMD EPYC), summing to 34 min.", "r²SCAN single point, 2 runs (42 k-points, spin-polarised, cell with vacuum): 7.1 min (72 atoms) and 11 min (96 atoms) on 32 vCPUs (AMD EPYC).", "r²SCAN relaxation in a fixed cell, with its SCF unconverged (36 atoms, 40 k-points, spin-polarised, cell with vacuum, 1 step): 23 min on 16 vCPUs (AMD EPYC).", "Together these used 98 vCPU-hours.", "These runs were for 5 cuts of its faces together."]}}